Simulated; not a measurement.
{"formula": "HgSn2Bi2", "space_group": "C2/m", "property": "orbital make-up of the electronic states", "method": {"name": "r²SCAN+rVV10, with Löwdin's projections of the states", "program": "our DFT code", "known_error": "In our tests on 61 crystals, our DFT code and VASP agreed within 0.05 eV on a centre and 1 point on a share nine times in ten, but another choice of orbitals often changes a share by 10 to 60% of itself, and typically moves a centre by 0.1 eV, or by 0.3 for an early metal's d and 0.7 for a metal's p."}, "notes": ["Our DFT code projects the states on free atoms' orbitals, made orthogonal by Löwdin's method, and our own script averages over energy, so counts and shares are approximate.", "A shell's centre is the mean energy of the middle 80% of its filled states, over all its element's atoms, and its marks are the means around their 10% and 90% points. Its count includes its share of the bonds, so a formally empty shell has one too.", "Energies are from the Fermi level, and states are counted down to −17 eV. A shell may have gaps between its marks, so its centre is a mean and needn't be a level. Weight in a distant band can pull a mark far out, and the centre too.", "Densities of states are of both spins, and are converged to about 5%, except beside narrow peaks and in dips. Those at the Fermi level are averaged over about 0.1 eV, so beside a steep edge they take in its tail.", "The rest of the states lies in shells that aren't named, such as most elements' outer s, or in no orbital, as between the atoms. Most metals' empty p shells aren't projected on, so their neighbours' counts and shares take in part of that weight.", "These states are calculated without spin–orbit coupling, which would split Bi 6p, Hg 5d and Sn 5p."], "values": {"filled_shells": {"Hg 5d": {"electrons_per_atom": 9.9, "centre_eV": -7.43, "lower_mark_eV": -8.0, "upper_mark_eV": -6.9}, "Sn 5s": {"electrons_per_atom": 1.6, "centre_eV": -6.94, "lower_mark_eV": -9.8, "upper_mark_eV": -2.5}, "Sn 5p": {"electrons_per_atom": 2.5, "centre_eV": -3.13, "lower_mark_eV": null, "upper_mark_eV": -0.7}, "Bi 6s": {"electrons_per_atom": 1.9, "centre_eV": -10.85, "lower_mark_eV": -12.4, "upper_mark_eV": -5.4}, "Bi 6p": {"electrons_per_atom": 3.2, "centre_eV": -2.72, "lower_mark_eV": -7.2, "upper_mark_eV": -0.5}}, "states_at_the_fermi_level_per_eV_per_atom": 0.48, "mean_states_per_eV_per_atom_in_ranges_from_the_fermi_level": {"−1.5 to 0 eV": 0.54, "−0.3 to 0 eV": 0.5, "0 to 0.3 eV": 0.43, "0 to 1.5 eV": 0.45}, "shares_at_the_fermi_level_percent": {"Bi 6p": 47, "Sn 5p": 31, "Sn 5s": 8, "Bi 6s": 3, "Hg 5d": 1, "the rest": 10}, "states_at_the_fermi_level_per_eV_per_atom_of_its_element": {"Hg 5d": 0.026, "Sn 5s": 0.091, "Sn 5p": 0.38, "Bi 6s": 0.036, "Bi 6p": 0.57}}, "structure": {"cell": {"a": 12.096, "b": 5.319, "c": 4.7, "beta": 108.07}, "sites": [["Hg", "2a", 0, 0, 0], ["Sn", "4i", 0.4099, 0, 0.1822], ["Bi", "4i", 0.1963, 0, 0.6193]], "relaxed_in": "r²SCAN+rVV10", "starting_structure": "a calculated one from the Alexandria database"}, "ground_state": {"method": "r²SCAN+rVV10", "program": "our DFT code", "energy_above_hull_meV_per_atom": 85, "magnetic_order": "none"}, "notes_on_the_results": {"notes": ["Part of Sn 5p lies far down, among the s bands, which pull its lower mark down to −9.0 eV, so that isn't given as a value.", "Within 1.5 eV of the Fermi level the density of states, per eV and atom and averaged over about 0.1 eV, is highest (0.67) at −1.30 eV. Within 1.5 eV of the Fermi level it is lowest (0.41) at +0.25 eV.", "The remaining notes are on the crystal's structure and ground state.", "The crystal's relaxation began in space group P-1 with 5 atoms in the primitive cell, and ended within 0.03 Å of the higher symmetry of space group C2/m."]}, "run_times": {"this_property": ["Our DFT code, r²SCAN+rVV10 single point with density of states (5 atoms, 384 k-points, 2,520-point k-mesh for the density of states): 36 s on 16 vCPUs (AMD EPYC)."]}}